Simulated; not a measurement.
{"reaction": "La(OtBu)3 + NH3 → La(NH2)(OtBu)2 + tBuOH", "what": "Exchange of OtBu in tris(tert-butoxo)lanthanum with NH3, in the gas", "ligands": {"OtBu": "tert-butoxo", "NH2": "amido"}, "about": "Each species is calculated as one uncharged molecule in vacuum, in its lowest form found, whatever its form in a real solid, liquid or vapour. Molecules are chosen to fill series, and some have never been made.", "series": ["Exchange of OtBu in M(OtBu)3 with NH3, in the gas", "Exchange of X in LaX3 with NH3, in the gas"], "method": {"program": "The DFT code, in Gaussian basis sets, with all electrons and scalar relativity (X2C).", "structures": "Shapes, conformers and spins were searched with the learned potential OrbMol-v2. The lowest few of each spin were then relaxed in PBE0-D3(BJ), which also gave the harmonic vibrations. That used x2c-TZVPPall on C and H, and the energies' basis on other atoms.", "energies": "Single points on those structures, each with a search for lower electronic states, in x2c-TZVPPall (quadruple zeta from K on) with added diffuse functions, and with no counterpoise correction. Open shells are unrestricted, and so is a singlet where that lowers it. Each species has the spin that is lowest in ωB97M-V, which is the main method. ωB97M(2) is a double hybrid.", "CCSD(T)": "On restricted Hartree–Fock orbitals, in x2c-TZVPPall, plus MP2's change on going to x2c-QZVPPall with added diffuse functions. Hf to Hg instead have cc-pwCVTZ-PP and cc-pwCVQZ-PP, with core potentials. The valence is correlated, with any shells just under it, and the rest is frozen. It isn't extrapolated to a complete basis.", "thermal_terms": "An ideal gas at 1 bar, of rigid rotors with PBE0-D3(BJ)'s unscaled harmonic vibrations. The entropy of modes under about 100 cm⁻¹ is damped by Grimme's formula. Only one conformer counts, so entropies and free energies of floppy molecules are rough. All the methods share these terms, and the spin–orbit shift.", "charges_and_bond_orders": "Intrinsic charges and spin populations come from the DFT code's own form of intrinsic atomic orbitals, and bond orders are Wiberg–Mayer indices in similar orbitals.", "spin_orbit_coupling": "Its shift is that of self-consistent two-component PBE0, in a triple-zeta basis with spin–orbit core potentials on heavy atoms. A light degenerate radical has its first-order lowering instead, and a free F, Cl or Br atom has its hydride's shift plus that lowering (an atom's from the DFT code's built-in PBE atom)."}, "check_against_measurements": "This reaction counts as unchecked, as the check had too few cases like it. On 30 measured exchange enthalpies (nearly all the mean, per ligand, of replacing all of a centre's halides, methyls or hydrides with HF or water), ωB97M-V is off by a mean of 5 kJ/mol (11%), and passes the marks that were set beforehand.", "check_of_the_search": "Of 139 random reactions that were searched again, with 2.5 times the effort and other random starts, 0 of 263 species and 2 of 32 saddles came out over 4 kJ/mol lower. The largest fall in a barrier was 41 kJ/mol (13%). The reaction enthalpies moved by a mean of 0.1 kJ/mol (0.04%). That leaves out 1 whose repeat hadn't ended.", "products_less_reactants": {"enthalpy_at_298_K_kJ_per_mol": {"ωB97M-V": 89.7, "PBE0-D3(BJ)": 90.0, "r²SCAN-D4": 92.6, "ωB97M(2)": 92.8, "CCSD(T)": 91.8}, "agreement": "The 5 values agree on its sign. They span 3 kJ/mol, or 3% of ωB97M-V's.", "its_parts_kJ_per_mol": {"ωB97M-V electronic energy": 92.6, "spin–orbit shift": 0.0, "PBE0-D3(BJ) zero-point energy": 0.0, "heating to 298 K": -2.9}, "PBE0-D3(BJ)_entropy_at_298_K_J_per_mol_K": 44, "ωB97M-V_Gibbs_energy_at_1_bar_kJ_per_mol": {"298 K": 77, "500 K": 65, "700 K": 53}, "D3(BJ)_dispersion's_part_of_PBE0's_value_kJ_per_mol": 9.9}, "barrier": {"path": "One step, in the reactant's spin, in which one molecule of the co-reactant binds to the centre, and passes a hydrogen to the leaving ligand's donor atom. No other mechanism was searched, and one may be faster. Any complex of the two reactants isn't calculated here. Where a Lewis acid meets a base such as NH3 or H2O, the barrier from their complex can be higher by 100 kJ/mol or more.", "search": "It's the lowest found in 48 tries with the learned potential OrbMol-v2, refined in PBE0-D3(BJ). Only the potential's own saddle, which lies close by, was followed downhill to both sides.", "check_against_measurements": "This kind of step is unchecked, as the check had no such case. A check on 9 measured activation energies (of β-hydride elimination from alkyls of B, Al and Ga, and of the decay of SiH4, Si2H6 and GeH4) missed its marks, as only 5 gave a saddle in PBE0. With ωB97M-V added for such saddles, 9 of the same cases give one, and ωB97M-V is off by a mean of 10 kJ/mol (6.3%), and most on Si2H6, whose saddle lies under its products. Its changes between like molecules are 83% off, and too few are clear for a verdict.", "notes": ["The saddle lies below the separate reactants, which first bind to each other.", "In enthalpy the saddle lies below the separate products, so parting those takes more than this barrier."], "from_the_separate_reactants_to_the_saddle_without_tunnelling": {"enthalpy_at_298_K_kJ_per_mol": {"ωB97M-V": -8.0, "PBE0-D3(BJ)": -10.6, "r²SCAN-D4": -6.4, "ωB97M(2)": -6.6}, "agreement": "The 4 values agree on its sign. They span 4 kJ/mol, or 52% of ωB97M-V's.", "its_parts_kJ_per_mol": {"ωB97M-V electronic energy": -0.9, "spin–orbit shift": 0.2, "PBE0-D3(BJ) zero-point energy": -3.1, "heating to 298 K": -4.2}, "PBE0-D3(BJ)_entropy_at_298_K_J_per_mol_K": -148, "ωB97M-V_Gibbs_energy_at_1_bar_kJ_per_mol": {"298 K": 36, "500 K": 67, "700 K": 98}, "D3(BJ)_dispersion's_part_of_PBE0's_value_kJ_per_mol": -9.2}, "saddle_in_PBE0-D3(BJ)": {"imaginary_wavenumber_cm⁻¹": 381, "breaking": [{"bond": "N–H", "length_Å": 1.478, "order": 0.32}, {"bond": "La–O", "length_Å": 2.484, "order": 0.36}], "forming": [{"bond": "O–H", "length_Å": 1.103, "order": 0.51}, {"bond": "La–N", "length_Å": 2.478, "order": 0.56}], "moving_hydrogen's_intrinsic_charge_e": 0.34, "centre's_intrinsic_charge_e": 1.28, "atoms_Å": "La 0.000 0.000 0.000; C 0.467 -0.962 -4.171; C 1.044 -1.668 -2.949; C 2.567 -1.579 -2.969; C 0.606 -3.128 -2.935; O 0.566 -1.038 -1.795; H -0.624 -1.005 -4.147; H 0.769 0.088 -4.175; H 0.810 -1.422 -5.100; H 2.983 -2.074 -2.088; H 2.882 -0.534 -2.956; H 2.986 -2.055 -3.858; H -0.484 -3.191 -2.902; H 1.004 -3.630 -2.051; H 0.957 -3.661 -3.822; C -1.291 -2.258 4.109; C -0.406 -1.237 3.408; C 1.063 -1.574 3.607; C -0.699 0.169 3.920; O -0.661 -1.300 2.011; H -2.344 -2.028 3.934; H -1.090 -3.258 3.721; H -1.114 -2.259 5.186; H 1.323 -1.580 4.667; H 1.696 -0.834 3.111; H 1.284 -2.559 3.192; H -0.084 0.903 3.393; H -0.485 0.247 4.987; H -1.749 0.423 3.765; C 1.134 3.888 1.592; C 1.977 2.761 1.003; C 2.983 2.268 2.039; C 2.707 3.248 -0.244; O 1.133 1.700 0.656; H 0.401 4.228 0.858; H 1.752 4.740 1.884; H 0.597 3.532 2.473; H 3.576 1.449 1.626; H 2.461 1.903 2.925; H 3.665 3.064 2.346; H 3.381 4.077 -0.017; H 1.986 3.585 -0.992; H 3.294 2.434 -0.676; N -2.373 -0.013 0.714; H -1.598 -0.825 1.676; H -2.826 0.778 1.159; H -3.116 -0.533 0.262"}}, "rates": {"method": "Transition-state theory for this one path, with no tunnelling or recrossing, for a free precursor molecule in 100 Pa of the co-reactant. It's capped where the step or its reverse would outrun the collisions of hard spheres 5 Å across. Where the two bind by over about 90 kJ/mol, most of the precursor can be held as their complex, and reacts more slowly than this. It's the forward rate alone, in the high-pressure limit, so a small molecule at a reactor's pressure can be far slower, and a surface far faster. The rates aren't checked against measurements, and an error of 10 kJ/mol changes one 8-fold at 300 °C. The methods share their entropies, whose error can be tenfold too, and isn't in the spread.", "200 °C": {"log10_of_the_rate_per_s": {"ωB97M-V": -0.7, "PBE0-D3(BJ)": -0.7, "r²SCAN-D4": -1.0, "ωB97M(2)": -1.0}, "spread_across_methods_in_powers_of_ten": 0.3, "in_ωB97M-V": {"set_by": "the products' parting", "ΔH_kJ_per_mol": 90, "log10_of_the_prefactor_of_exp(−ΔH/RT)_per_s": 9.3}}, "300 °C": {"log10_of_the_rate_per_s": {"ωB97M-V": 1.1, "PBE0-D3(BJ)": 1.1, "r²SCAN-D4": 0.9, "ωB97M(2)": 0.8}, "spread_across_methods_in_powers_of_ten": 0.3, "in_ωB97M-V": {"set_by": "the products' parting", "ΔH_kJ_per_mol": 90, "log10_of_the_prefactor_of_exp(−ΔH/RT)_per_s": 9.4}}, "400 °C": {"log10_of_the_rate_per_s": {"ωB97M-V": 2.4, "PBE0-D3(BJ)": 2.4, "r²SCAN-D4": 2.2, "ωB97M(2)": 2.1}, "spread_across_methods_in_powers_of_ten": 0.2, "in_ωB97M-V": {"set_by": "the products' parting", "ΔH_kJ_per_mol": 91, "log10_of_the_prefactor_of_exp(−ΔH/RT)_per_s": 9.4}}}, "species": [{"species": "La(OtBu)3", "name": "tris(tert-butoxo)lanthanum", "formula": "C12H27LaO3", "spin": "singlet", "starts_relaxed": {"by the learned potential": 48, "by DFT, until clearly higher": 2}, "in_PBE0-D3(BJ)": {"bonds_to_the_centre": [{"ligand": "OtBu", "count": 3, "distances_Å": {"La–O": 2.14}, "bond_order": 1.01, "relaxed_force_constant_N_per_m": 230, "ligand's_intrinsic_charge_e": -0.4}], "angles_degrees": {"O–La–O": [110]}, "centre's_charge_e": {"intrinsic": 1.21, "Bader": 2.14}, "dipole_moment_D": 2.92, "highest_filled_level_eV": -6.99, "orbital_gap_eV": 5.81, "zero_point_energy_kJ_per_mol": 981.4, "entropy_at_298_K_J_per_mol_K": 681, "strongest_harmonic_infrared_bands_[cm⁻¹,km/mol]": [[497, 208], [1014, 779], [1225, 557], [3123, 186], [3126, 376]], "atoms_Å": "La 0.000 0.000 0.000; C 1.110 -1.975 -3.789; C 1.623 -2.040 -2.355; C 3.057 -1.524 -2.291; C 1.560 -3.474 -1.840; O 0.813 -1.231 -1.550; H 0.075 -2.323 -3.832; H 1.142 -0.945 -4.151; H 1.710 -2.595 -4.459; H 3.423 -1.564 -1.262; H 3.097 -0.486 -2.627; H 3.727 -2.118 -2.917; H 0.530 -3.837 -1.870; H 1.906 -3.515 -0.806; H 2.180 -4.145 -2.440; C -1.255 -2.498 3.428; C 0.057 -1.869 2.973; C 1.074 -2.959 2.647; C 0.603 -0.950 4.061; O -0.181 -1.113 1.819; H -1.990 -1.719 3.640; H -1.653 -3.143 2.642; H -1.119 -3.098 4.331; H 1.286 -3.584 3.518; H 2.011 -2.509 2.312; H 0.695 -3.597 1.847; H 1.529 -0.479 3.724; H 0.809 -1.498 4.983; H -0.119 -0.161 4.282; C 3.337 2.514 -0.490; C 2.258 2.635 0.581; C 1.671 4.042 0.575; C 2.845 2.319 1.953; O 1.235 1.721 0.303; H 3.744 1.500 -0.499; H 4.157 3.214 -0.315; H 2.912 2.719 -1.475; H 0.887 4.123 1.331; H 1.233 4.260 -0.401; H 2.433 4.795 0.787; H 3.640 3.018 2.220; H 3.259 1.309 1.960; H 2.065 2.373 2.716"}}, {"species": "NH3", "name": "ammonia", "formula": "H3N", "smiles": "N", "spin": "singlet"}, {"species": "La(NH2)(OtBu)2", "name": "amidobis(tert-butoxo)lanthanum", "formula": "C8H20LaNO2", "spin": "singlet", "starts_relaxed": {"by the learned potential": 40, "by DFT, until clearly higher": 2}, "in_PBE0-D3(BJ)": {"bonds_to_the_centre": [{"ligand": "NH2", "count": 1, "distances_Å": {"La–N": 2.283}, "bond_order": 1.02, "relaxed_force_constant_N_per_m": 179, "ligand's_intrinsic_charge_e": -0.42}, {"ligand": "OtBu", "count": 2, "distances_Å": {"La–O": 2.144}, "bond_order": 1.01, "relaxed_force_constant_N_per_m": 226, "ligand's_intrinsic_charge_e": -0.41}], "angles_degrees": {"N–La–O": [112], "O–La–O": [118]}, "centre's_charge_e": {"intrinsic": 1.23, "Bader": 2.13}, "dipole_moment_D": 2.31, "highest_filled_level_eV": -6.22, "orbital_gap_eV": 5.06, "zero_point_energy_kJ_per_mol": 715.7, "entropy_at_298_K_J_per_mol_K": 594, "strongest_harmonic_infrared_bands_[cm⁻¹,km/mol]": [[481, 339], [1015, 460], [1225, 327], [3124, 190], [3127, 184]], "atoms_Å": "La 0.000 0.000 0.000; N 1.787 -0.913 -1.087; H 2.767 -0.705 -0.924; H 1.777 -1.716 -1.707; C -4.043 -1.591 -0.033; C -2.710 -2.242 0.317; C -2.496 -3.488 -0.536; C -2.683 -2.611 1.797; O -1.679 -1.331 0.056; H -4.191 -0.692 0.569; H -4.055 -1.305 -1.087; H -4.880 -2.268 0.150; H -2.499 -3.221 -1.595; H -3.279 -4.230 -0.365; H -1.532 -3.942 -0.300; H -1.723 -3.065 2.053; H -3.475 -3.320 2.049; H -2.813 -1.716 2.409; C 0.418 0.303 4.108; C 0.865 1.384 3.129; C 0.112 2.681 3.407; C 2.367 1.614 3.253; O 0.576 0.965 1.825; H -0.653 0.120 4.002; H 0.619 0.590 5.143; H 0.947 -0.630 3.901; H -0.963 2.520 3.306; H 0.415 3.449 2.692; H 0.312 3.052 4.415; H 2.906 0.690 3.033; H 2.690 2.376 2.541; H 2.641 1.943 4.259"}}, {"species": "tBuOH", "name": "tert-butanol", "formula": "C4H10O", "smiles": "CC(C)(C)O", "spin": "singlet"}], "run_times": ["search over shapes, conformers and spins, with the learned potential OrbMol-v2, 4 runs (4 to 43 atoms): 11 to 413 s each on 4 vCPUs (AMD EPYC).", "PBE0-D3(BJ) relaxations and vibrations, in the DFT code, 2 runs (32 to 43 atoms): 799 to 1,210 s each on 16 vCPUs (AMD EPYC).", "single points in four functionals, with PBE0's charges and bond orders, in the DFT code, 2 runs (32 to 43 atoms): 176 to 382 s each on 16 vCPUs (AMD EPYC).", "PBE0-D3(BJ) relaxations and vibrations, in the DFT code, 2 runs (4 to 15 atoms): 7 to 30 s each on 4 vCPUs (AMD EPYC).", "single points in four functionals, with PBE0's charges and bond orders, in the DFT code, 2 runs (4 to 15 atoms): 15 to 38 s each on 4 vCPUs (AMD EPYC).", "PBE0 single points without and with spin–orbit coupling, in the DFT code, 3 runs (32 to 47 atoms): 29 to 47 s each on 16 vCPUs (AMD EPYC).", "CCSD(T) in a triple-zeta basis, and MP2 in a quadruple-zeta one, in the DFT code, 2 runs (32 to 43 atoms): 59 to 221 s each on one H200.", "PBE0 single points without and with spin–orbit coupling, in the DFT code, 2 runs (4 to 15 atoms): 3 to 5 s each on 4 vCPUs (AMD EPYC).", "CCSD(T) in a triple-zeta basis, and MP2 in a quadruple-zeta one, in the DFT code (4 atoms): 3 s on 4 vCPUs (AMD EPYC).", "CCSD(T) in a triple-zeta basis, and MP2 in a quadruple-zeta one, in the DFT code (15 atoms): 28 s on 16 vCPUs (AMD EPYC).", "search for the saddle point, with the learned potential OrbMol-v2 (47 atoms): 1,706 s on 4 vCPUs (AMD EPYC).", "PBE0-D3(BJ) saddle search and vibrations, in the DFT code (47 atoms): 346 s on 32 vCPUs (AMD EPYC).", "single points in four functionals, with PBE0's charges and bond orders, in the DFT code (47 atoms): 240 s on 32 vCPUs (AMD EPYC)."]}